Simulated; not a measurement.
{"conductor": "PtAl (B20)", "space_group": "P2_13 (198)", "shape": "a free-standing wire along [111]", "atoms_in_the_bare_cut's_repeat": "Al49Pt49", "nominal_diameter_nm_at_r²SCAN's_lattice": 1.46, "series": ["The wires of PtAl (B20) along [111]"], "about": "The ballistic conductance counts the channels that are open along the current, with the atoms at rest. It's the most that this perfect periodic structure could pass, with ideal contacts, and isn't a resistivity: a real line conducts far less once it's longer than a mean free path, and roughness can scatter its surface's states most.", "method": "Plane-wave PAW DFT in VASP, in r²SCAN, PBEsol and RPBE, at 450 eV, with the datasets Al and Pt, about 11 Å of vacuum and no dipole correction. The structure is r²SCAN's, and in PBEsol and RPBE it's scaled evenly to that method's own bulk volume, without being relaxed again. The self-consistent run, which gives the work function, has a Gaussian smearing of 0.06 eV, and k-points that span 60 Å or more. In its fixed potential we took the bands and their slopes at 30 k-points in r²SCAN, on a mesh that is 3 times as fine near the Fermi level. Our own script then continued each level linearly across its cell of that mesh, found the chemical potential at 300 K, and averaged the number of open channels over the electrons' energies. The bulk's values are calculated likewise, along the same direction. The nominal diameter and cross-section are those of a cylinder that holds the conductor's atoms at the bulk's mean volume for an atom. The excess energy is at 0 K, over as much of the bulk crystal as its atoms make. 1 fΩ m² is 10⁻¹⁵ Ω m², and one quantum is 77.5 µS.", "structure_found_by": "Of the round cuts of about this diameter through the crystal, we took the one that breaks the fewest bonds for its girth and keeps near the formula, by a count of bonds and not by DFT. It keeps r²SCAN's bulk lattice along its axis, in the shortest repeat. PBEsol relaxed all its atoms, both as cut and from a shaken start with no symmetry. The shaken one ended no lower, to within 23 meV, so r²SCAN then relaxed the other. Longer repeats and other packings weren't searched, so it needn't be the lowest form, and a real wire might reconstruct or break up. r²SCAN's relaxation has 0.1 eV of smearing, and k-points that span 40 Å or more. With those it also tried a start with parallel moments and one with mixed signs. No moment of 0.1 μB stayed that lowers the cell by 3 meV, so the final runs start with no spin.", "tests": "Our sums gave free electrons' exact conductance within 1% in one, two and three dimensions, but they can miscount at a node or a small gap, usually upwards, unless the mesh there is very fine. Several metals' bulk conductances are within about 1% of those that a second code, our DFT code, gave by another method, and CoSi's and CuAl2's within 3%. A finer mesh moved most tested bulks' by at most about 1%. In six wires, of Cu, Ru, Mo, NiAl, CoSi and NbAs, a cutoff of 600 eV, 5 Å more vacuum or denser k-points in the self-consistent run moved r²SCAN's conductance by at most 1.3%, its excess energy by 0.2% and its work function by 0.09 eV (2%). Two other settings matter more. ", "lab_check": "The conductance hasn't been checked against measurements. The work functions missed our check, on 24 clean faces of ten elements, in films of 1.5 nm or more, against Derry, Kern and Worth's recommended values (as arXiv:1902.07811 quotes them). On average r²SCAN's were 0.28 eV (5.9%) off, PBEsol's 0.20 eV (4.2%) and RPBE's 0.41 eV (8.7%), mostly too low, where our mark was 5%. Their changes between faces were 38 to 43% off, against a mark of 35%, though about 89% had the right sign.", "results": {"r²SCAN": {"ballistic_conductance_along": {"[111]": {"in_quanta_of_2e2_over_h": 6.71, "per_area_of_the_cross_section_per_fOhm_m2": 0.309, "the_bulk's_per_fOhm_m2": 0.202, "over_the_bulk's": 1.53, "quanta_with_the_chemical_potential_shifted_by_eV": {"-0.2": 7.07, "-0.1": 7.11, "+0.1": 5.91, "+0.2": 7.29}, "conductivity_over_the_bulk's_if_all_states_had_one_lifetime": 0.785}}, "density_of_states_at_the_chemical_potential_per_eV_and_atom_of_the_conductor": 0.38, "the_bulk's_density_of_states": 0.136, "work_function_eV": 4.66, "excess_energy_eV_per_atom": 0.519, "excess_energy_per_nominal_surface_J_m2": 2.1}, "PBEsol": {"lengths_scaled_by": 0.9981, "ballistic_conductance_along": {"[111]": {"in_quanta_of_2e2_over_h": 6.78, "per_area_of_the_cross_section_per_fOhm_m2": 0.314, "the_bulk's_per_fOhm_m2": 0.208, "over_the_bulk's": 1.5, "quanta_with_the_chemical_potential_shifted_by_eV": {"-0.2": 7.3, "-0.1": 7.41, "+0.1": 6.2, "+0.2": 7.62}, "conductivity_over_the_bulk's_if_all_states_had_one_lifetime": 0.774}}, "density_of_states_at_the_chemical_potential_per_eV_and_atom_of_the_conductor": 0.407, "the_bulk's_density_of_states": 0.149, "work_function_eV": 4.68, "excess_energy_eV_per_atom": 0.537, "excess_energy_per_nominal_surface_J_m2": 2.18}, "RPBE": {"lengths_scaled_by": 1.0133, "ballistic_conductance_along": {"[111]": {"in_quanta_of_2e2_over_h": 6.83, "per_area_of_the_cross_section_per_fOhm_m2": 0.306, "the_bulk's_per_fOhm_m2": 0.233, "over_the_bulk's": 1.32, "quanta_with_the_chemical_potential_shifted_by_eV": {"-0.2": 7.68, "-0.1": 7.38, "+0.1": 6.41, "+0.2": 7.31}, "conductivity_over_the_bulk's_if_all_states_had_one_lifetime": 0.714}}, "density_of_states_at_the_chemical_potential_per_eV_and_atom_of_the_conductor": 0.42, "the_bulk's_density_of_states": 0.185, "work_function_eV": 4.5, "excess_energy_eV_per_atom": 0.431, "excess_energy_per_nominal_surface_J_m2": 1.7}}, "agreement_on_the_conductance_per_area": {"[111]": {"range_across_methods_as_percent_of_their_mean": 2, "it_is": "above the bulk's in every method"}}, "inside_the_wire": {"about": "In r²SCAN. The shares of the conductance along [111] weigh each state by its projections on the atoms' spheres, which favour d orbitals.", "a_bond_joins_atoms_of_the_ideal_cut_within_A": 3.12, "percent_of_the_bulk's_bonds_lost": 18, "mean_change_in_a_bond's_length_percent": -1.0, "widest_distance_across_between_nuclei_A": 13.5, "percent_of_atoms_that_lost_a_bond": 55, "percent_of_the_conductance_on_those": 65}, "structure_in_r²SCAN": {"repeat_A": [[8.4479, 0.0, 0.0]], "currents'_directions": {"[111]": [1.0, 0.0, 0.0]}, "atoms_A": [["Pt", 1.332, 6.2, 10.739], ["Al", 7.123, 6.2, 10.739], ["Pt", 5.188, 6.465, 9.022], ["Pt", 5.188, 4.581, 11.368], ["Pt", 5.188, 7.554, 11.826], ["Al", 3.264, 7.779, 10.093], ["Al", 3.264, 5.97, 12.429], ["Al", 3.264, 4.851, 9.695], ["Al", 0.455, 7.918, 9.068], ["Al", 0.455, 6.788, 13.062], ["Al", 0.455, 3.894, 10.087], ["Pt", 7.987, 8.555, 11.433], ["Pt", 7.987, 5.624, 8.352], ["Pt", 7.987, 4.421, 12.431], ["Pt", 2.413, 6.564, 7.925], ["Pt", 2.413, 3.581, 11.831], ["Pt", 2.413, 8.455, 12.461], ["Al", 6.034, 5.803, 13.531], ["Al", 6.034, 3.98, 8.999], ["Al", 6.034, 8.817, 9.686], ["Al", 4.3, 8.236, 7.245], ["Pt", 6.935, 8.214, 7.418], ["Al", 4.3, 8.208, 14.248], ["Al", 1.489, 10.16, 10.801], ["Al", 1.489, 4.166, 14.137], ["Al", 4.3, 2.157, 10.723], ["Al", 1.489, 4.274, 7.278], ["Pt", 6.935, 8.069, 14.143], ["Pt", 4.134, 10.096, 10.695], ["Pt", 4.134, 4.29, 14.135], ["Pt", 4.134, 4.214, 7.386], ["Pt", 6.935, 2.317, 10.655], ["Al", 6.041, 5.869, 6.661], ["Al", 6.041, 2.833, 13.064], ["Al", 6.041, 9.897, 12.492], ["Pt", 2.351, 6.563, 14.73], ["Pt", 2.351, 2.562, 9.058], ["Pt", 2.351, 9.475, 8.428], ["Pt", 8.006, 2.727, 8.011], ["Pt", 8.006, 10.299, 9.095], ["Pt", 8.006, 5.574, 15.11], ["Al", 0.479, 9.688, 13.526], ["Al", 0.479, 2.042, 12.365], ["Al", 0.479, 6.87, 6.325], ["Pt", 5.232, 10.744, 7.886], ["Pt", 5.232, 6.398, 16.1], ["Pt", 5.232, 1.458, 8.23], ["Al", 3.26, 6.078, 5.396], ["Al", 3.26, 1.634, 13.516], ["Al", 3.26, 10.888, 13.305], ["Al", 0.47, 9.803, 6.54], ["Al", 0.47, 8.034, 15.958], ["Al", 0.47, 0.762, 9.718], ["Pt", 7.977, 4.332, 5.532], ["Pt", 7.977, 11.643, 11.725], ["Pt", 7.977, 2.625, 14.96], ["Pt", 2.389, 8.493, 5.56], ["Pt", 2.389, 0.568, 11.343], ["Pt", 2.389, 9.539, 15.314], ["Al", 6.072, 3.972, 15.866], ["Al", 6.072, 11.754, 10.105], ["Al", 6.072, 2.874, 6.246], ["Al", 3.249, 4.833, 16.549], ["Al", 3.249, 1.851, 6.65], ["Al", 3.249, 11.916, 9.017], ["Pt", 5.198, 10.502, 14.857], ["Pt", 5.198, 0.482, 12.405], ["Pt", 5.198, 7.616, 4.954], ["Al", 6.094, 9.853, 5.616], ["Al", 6.094, -0.063, 10.136], ["Al", 6.094, 8.81, 16.464], ["Pt", 2.431, 12.351, 11.394], ["Pt", 2.431, 2.557, 15.739], ["Pt", 2.431, 3.691, 5.084], ["Pt", 5.19, 4.627, 4.737], ["Pt", 5.19, 12.185, 12.377], ["Pt", 5.19, 1.789, 15.102], ["Al", 3.234, 7.746, 16.888], ["Al", 3.234, 0.102, 9.003], ["Al", 3.234, 10.753, 6.325], ["Pt", 7.957, 8.415, 4.685], ["Pt", 7.957, 10.336, 15.683], ["Pt", 7.957, -0.15, 11.848], ["Al", 0.653, 3.871, 16.852], ["Al", 0.653, 12.659, 9.699], ["Al", 0.653, 2.07, 5.665], ["Al", 7.027, 6.134, 3.96], ["Pt", 1.101, 6.175, 4.14], ["Al", 7.272, 6.349, 17.484], ["Al", 7.272, 11.967, 7.237], ["Al", 7.027, 0.362, 14.186], ["Al", 7.272, 0.284, 7.495], ["Pt", 1.101, 11.927, 14.017], ["Pt", 1.28, 6.188, 17.414], ["Pt", 1.28, 11.987, 7.412], ["Pt", 1.101, 0.498, 14.06], ["Pt", 1.28, 0.425, 7.391], ["Al", 7.027, 12.104, 14.071]]}, "run_times": ["r²SCAN relaxation of a bulk crystal, in VASP, 2 runs (8 atoms): 48 to 188 s each on 16 vCPUs (AMD EPYC).", "r²SCAN bands of a bulk crystal, in VASP (8 atoms): 1,477 s on 32 vCPUs (AMD EPYC).", "PBEsol relaxation of a bulk crystal, in VASP, 2 runs (8 atoms): 23 to 57 s each on 16 vCPUs (AMD EPYC, Intel Xeon).", "PBEsol bands of a bulk crystal, in VASP (8 atoms): 867 s on 32 vCPUs (Intel Xeon).", "RPBE relaxation of a bulk crystal, in VASP, 2 runs (8 atoms): 16 to 48 s each on 16 vCPUs (Intel Xeon).", "RPBE bands of a bulk crystal, in VASP (8 atoms): 452 s on 32 vCPUs (AMD EPYC).", "PBEsol relaxation of a wire, in VASP, 2 runs (98 atoms): 7,239 to 9,795 s each on 32 vCPUs (AMD EPYC, Intel Xeon).", "r²SCAN relaxation of a wire, in VASP (98 atoms): 4,504 s on 32 vCPUs (Intel Xeon).", "r²SCAN single point of a wire, in VASP, 2 runs (98 atoms): 6,158 to 9,519 s each on 32 vCPUs (Intel Xeon).", "r²SCAN bands of a wire, in VASP (98 atoms): 25,520 s on 32 vCPUs (AMD EPYC).", "r²SCAN single point of a bulk crystal, in VASP (8 atoms): 289 s on 16 vCPUs (AMD EPYC).", "PBEsol bands of a wire, in VASP (98 atoms): 17,686 s on 32 vCPUs (AMD EPYC).", "PBEsol single point of a bulk crystal, in VASP (8 atoms): 93 s on 16 vCPUs (AMD EPYC).", "RPBE bands of a wire, in VASP (98 atoms): 15,803 s on 32 vCPUs (AMD EPYC).", "RPBE single point of a bulk crystal, in VASP (8 atoms): 99 s on 16 vCPUs (AMD EPYC)."]}